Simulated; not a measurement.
{"formula": "TiCrSb", "space_group": "Pnma", "property": "orbital make-up of the electronic states", "method": {"name": "r²SCAN, with Löwdin's projections of the states", "program": "our DFT code", "known_error": "In our tests on 61 crystals, our DFT code and VASP agreed within 0.05 eV on a centre and 1 point on a share nine times in ten, but another choice of orbitals often changes a share by 10 to 60% of itself, and typically moves a centre by 0.1 eV, or by 0.3 for an early metal's d and 0.7 for a metal's p."}, "notes": ["Our DFT code projects the states on free atoms' orbitals, made orthogonal by Löwdin's method, and our own script averages over energy, so counts and shares are approximate.", "A shell's centre is the mean energy of the middle 80% of its filled states, over all its element's atoms, and its marks are the means around their 10% and 90% points. Its count includes its share of the bonds, so a formally empty shell has one too.", "Energies are from the Fermi level, and states are counted down to −17 eV. A shell may have gaps between its marks, so its centre is a mean and needn't be a level. Weight in a distant band can pull a mark far out, and the centre too.", "Densities of states are of both spins, and are converged to about 5%, except beside narrow peaks and in dips. Those at the Fermi level are averaged over about 0.1 eV, so beside a steep edge they take in its tail.", "The rest of the states lies in shells that aren't named, such as most elements' outer s, or in no orbital, as between the atoms. Most metals' empty p shells aren't projected on, so their neighbours' counts and shares take in part of that weight.", "These states are calculated without spin–orbit coupling, which would split Sb 5p.", "The remaining notes are on the crystal's structure and ground state.", "r²SCAN puts the magnetic metals Cr, Fe and Co too low in energy beside many of their compounds, so one that has been made can seem unstable, most of all where that element is among its competing phases.", "r²SCAN can give a metal moments that are too large, or that the real one lacks, and can choose the wrong order.", "r²SCAN's large moments on Cr made several metals' volumes over 5% too large in our tests."], "values": {"filled_shells": {"Ti 3d": {"electrons_per_atom": 3.0, "centre_eV": -1.72, "lower_mark_eV": -4.8, "upper_mark_eV": -0.4}, "Cr 3d": {"electrons_per_atom": 5.1, "centre_eV": -2.2, "lower_mark_eV": -4.4, "upper_mark_eV": -0.9}, "Sb 5s": {"electrons_per_atom": 1.5, "centre_eV": -10.77, "lower_mark_eV": -11.5, "upper_mark_eV": -8.1}, "Sb 5p": {"electrons_per_atom": 3.8, "centre_eV": -4.16, "lower_mark_eV": -5.9, "upper_mark_eV": -2.1}}, "states_at_the_fermi_level_per_eV_per_atom": 0.28, "mean_states_per_eV_per_atom_in_ranges_from_the_fermi_level": {"−1.5 to 0 eV": 0.72, "−0.3 to 0 eV": 0.38, "0 to 0.3 eV": 0.56, "0 to 1.5 eV": 1.07}, "shares_at_the_fermi_level_percent": {"Ti 3d": 58, "Cr 3d": 27, "Sb 5p": 5, "Sb 5s": 1, "the rest": 9}, "states_at_the_fermi_level_per_eV_per_atom_of_its_element": {"Ti 3d": 0.49, "Cr 3d": 0.23, "Sb 5s": 0.005, "Sb 5p": 0.042}}, "structure": {"cell": {"a": 6.694, "b": 4.008, "c": 8.18}, "sites": [["Ti", "4c", 0.0457, 0.25, 0.1861], ["Cr", "4c", 0.133, 0.25, 0.5591], ["Sb", "4c", 0.2404, 0.25, 0.8717]], "relaxed_in": "r²SCAN", "starting_structure": "a guess, made by putting other elements into a known structure and scaling its cell"}, "ground_state": {"method": "r²SCAN", "program": "our DFT code", "energy_above_hull_meV_per_atom": 115, "magnetic_order": "antiferromagnetic"}, "notes_on_the_results": {"notes": ["Within 1.5 eV of the Fermi level the density of states, per eV and atom and averaged over about 0.1 eV, is highest (1.44) at the upper end of that range. Within 1.5 eV of the Fermi level it is lowest (0.28) at the Fermi level."]}, "run_times": {"this_property": ["Our DFT code, r²SCAN single point with density of states (12 atoms, 270 k-points, 1,280-point k-mesh for the density of states, spin-polarised): 2.8 min on 16 vCPUs (AMD EPYC)."]}}